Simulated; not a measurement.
{"formula": "BaMn6O12", "space_group": "C2/m", "property": "band gap and magnetic moments under pressure", "method": {"name": "r²SCAN+U (U = 1.7 eV on Mn), from cells of slightly less and more volume with the shape and atoms relaxed, at 0 K", "program": "dft", "known_error": "In our tests of r²SCAN on nine mostly stiff crystals without moments, the gap's dE/d ln V was on average 1.0 eV from the measured one and its dE/dP 7 meV per GPa, though a soft crystal's error per GPa can be many times that, and those tests say nothing of a magnet's slopes."}, "notes": ["The remaining notes are on the crystal's structure and ground state.", "In our tests on oxides, the gap in r²SCAN with a U missed measured ones by 0.5 eV on average, and was about as often too wide as too narrow.", "r²SCAN+U can choose the wrong magnetic order, or give one to a crystal that really has none."], "caution": "Some of these results are doubtful; see the notes after them.", "structure": {"cell": {"a": 13.861, "b": 8.612, "c": 9.688, "beta": 132.92}, "sites": [["Ba", "4g", 0, 0.2198, 0], ["Mn", "4i", 0.157, 0, 0.8126], ["Mn", "4i", 0.3529, 0, 0.5163], ["Mn", "8j", 0.1447, 0.1649, 0.4717], ["Mn", "8j", 0.1676, 0.336, 0.8193], ["O", "4i", 0.1425, 0, 0.5921], ["O", "4i", 0.1399, 0, 0.3346], ["O", "4i", 0.206, 0, 0.0759], ["O", "4i", 0.4468, 0, 0.2715], ["O", "8j", 0.0416, 0.1756, 0.7287], ["O", "8j", 0.1529, 0.326, 0.6124], ["O", "8j", 0.1654, 0.3369, 0.3623], ["O", "8j", 0.2096, 0.3359, 0.0563]], "relaxed_in": "r²SCAN+U (U = 1.7 eV on Mn)", "starting_structure": "a calculated one from the Materials Project"}, "values": {"gap_slope_with_pressure_meV_per_GPa": 0.0, "gap_slope_with_log_volume_eV": 0.0, "least_direct_gap_slope_with_log_volume_eV": null, "log_moment_slope_with_log_volume": 0.32, "hydrostatic_bulk_modulus_GPa": 134}, "ground_state": {"method": "r²SCAN+U", "program": "dft", "energy_above_hull_meV_per_atom": 0, "band_gap_eV": 0.87, "magnetic_order": "antiferromagnetic"}, "notes_on_the_results": {"notes": ["With 2% less and more volume (steps of 0.02 in ln V), and the shape and atoms relaxed, in the same magnetic order, the pressure changes by +2.81 and −2.55 GPa, which is a bulk modulus of 134 GPa. Each 1% of volume changes a by 0.61%, b by 0.24% and c by 0.80%, and the angles too.", "The r²SCAN+U gap changes by −2 meV when squeezed and by −2 meV when stretched, so dE/d ln V is 0.00 eV and dE/dP is 0.0 meV per GPa. The two sides differ, so that slope is rough.", "The least direct gap is given no slope, since the cell folds the bands of a smaller one.", "The integral of the spin density's size, which is 1.10 μB per atom, changes by −0.64% when squeezed and by +0.66% when stretched, so d ln m/d ln V is 0.32.", "A slope of under 1 eV in the volume is within the method's error, so even its sign is unsure.", "The remaining notes are on the crystal's structure and ground state.", "In its magnetic order, a distortion shifts atoms by up to 0.02 Å, which is averaged out in the structure that is given."]}, "run_times": {"this_property": ["r²SCAN+U relaxation in a fixed cell, 9 runs (76 atoms, 50 k-points, spin-polarised): from 5.4 min (4 steps) to 15 min (9 steps) on 16 vCPUs (Intel Xeon), summing to 83 min.", "r²SCAN+U single point with band energies, 3 runs (76 atoms, 50 k-points, bands at 35 k-points, spin-polarised): 4.4 to 4.7 min each on 16 vCPUs (Intel Xeon), summing to 14 min.", "Together these used 26 vCPU-hours."]}}